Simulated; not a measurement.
{"formula": "Ca2In3Ge2", "space_group": "Cmmm", "property": "plasma frequency and Fermi velocity", "method": {"name": "r²SCAN", "program": "The DFT code and BoltzTraP2 26.3.1", "known_error": "In our tests on 28 metals, its plasma frequencies missed the measured ones by 13% in the median and were mostly too high, most of all in the magnets Fe and FeSn, at 1.7 and 2.6 times the measured."}, "notes": ["BoltzTraP2 interpolated the bands from 1410 irreducible k-points. The sums over the Fermi surface are at 300 K, without spin–orbit coupling. The plasma frequency is Drude's, unscreened. All electrons are taken to have one mean free path λ, which isn't calculated. Correlations that make electrons heavier are left out."], "structure": {"cell": {"a": 3.926, "b": 20.443, "c": 4.417}, "sites": [["Ca", "4i", 0, 0.1686, 0], ["In", "2a", 0, 0, 0], ["In", "4j", 0, 0.427, 0.5], ["Ge", "4j", 0, 0.2884, 0.5]], "relaxed_in": "r²SCAN", "starting_structure": "a calculated one from the Alexandria database"}, "values": {"plasma_frequency_eV": 5.45, "rms_fermi_velocity_1e5_m_per_s": 8.72, "resistivity_times_mean_free_path_1e-16_ohm_m2": 15.2, "lowest_plasma_frequency_eV": 4.89, "highest_plasma_frequency_eV": 6.05, "resistivity_times_mean_free_path_along_best_axis_1e-16_ohm_m2": 13.0, "resistivity_times_mean_free_path_along_worst_axis_1e-16_ohm_m2": 18.8}, "ground_state": {"method": "r²SCAN", "program": "dft", "energy_above_hull_meV_per_atom": 81, "magnetic_order": "none"}, "notes_on_the_results": {"notes": ["The plasma frequency is 6.05 eV along a, 5.35 along c and 4.89 along b, with a root mean square of 5.45. On their own k-mesh, these sums have 0.38 states per eV and atom at the Fermi level.", "The resistivity times λ is 13.0 × 10⁻¹⁶ Ω m² along a, 15.0 along c and 18.8 along b, with a harmonic mean of 15.2."]}, "run_times": {"this_property": ["r²SCAN single point with band energies (7 atoms, 240 k-points, bands at 85 k-points): 20 s on 4 vCPUs (AMD EPYC).", "r²SCAN single point with band energies, 6 runs (7 atoms, 240 k-points): from 11 s (bands at 546 k-points) to 23 s (bands at 1,410 k-points) on 16 vCPUs (AMD EPYC), summing to 88 s.", "BoltzTraP2, band interpolation and Boltzmann transport, 4 runs (7 atoms): from 9 s (5 bands, 85 irreducible k-points) to 20 s (6 bands, 1,410 irreducible k-points) on 4 vCPUs (Intel Xeon), summing to 56 s.", "Together these used 29 vCPU-minutes."]}}